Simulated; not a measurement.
{"formula": "ZrNb", "space_group": "Pmmn", "property": "optical response and colour of a metal", "method": {"name": "r²SCAN", "program": "dft", "known_error": "In our tests on 21 metals, its reflectance near 633 nm missed the measured one by 4 percentage points in the median, but by 19 to 28 in copper, TiN and AuAl₂, and in an earlier test by 38 in VN."}, "notes": ["The spectrum is that of independent particles, without local fields or spin–orbit coupling. The free electrons' damping isn't calculated, but taken as 0.1 eV. The transitions between bands are smeared by 0.1 eV, and their lifetimes, which would smooth peaks and dips, are left out.", "A reflectance is a flat surface's at normal incidence, and the colour is that of its mirror reflection in daylight. They and ε are means over polarisations. The film is free-standing and has that mean ε, and the sunlight is AM1.5G. The sphere is far smaller than the wavelength, and a value for a range is a mean over photon energy.", "The lowest plasmon is taken as the first energy at which ε₁ rises through zero with an ε₂ under 2, or under 5 if that zero is sharp. The strongest peak of energy loss can lie far higher. Over 8 eV ε₁ often grazes zero, so the plasmon can be many eV wide, and another zero could have counted. Its energy hasn't been tested against measurement."], "caution": "The crystal's structure or ground state is in some doubt; see the notes after the results.", "values": {"unscreened_plasma_energy_of_free_electrons_eV": 4.57, "least_unscreened_plasma_energy_over_polarisations_eV": 3.66, "polarisation_of_plasmon_and_onset": "along a", "lowest_plasmon_eV": 12.45, "interband_onset_eV": null, "reflectance_percent": {"450 nm": 54, "550 nm": 56, "633 nm": 61, "650 nm": 63}, "permittivity_at_633_nm": {"ε1": -6.6, "ε2": 19}, "interband_ε2": {"0.5 eV": 122, "0.75 eV": 82, "1 eV": 51, "1.25 eV": 37, "1.5 eV": 31, "2 eV": 19, "3 eV": 18, "5 eV": 12}, "plasmonic_quality_−ε1/ε2_at_633_nm": 0.35, "colour_CIELAB": {"L*": 80, "a*": 2, "b*": 2, "C*": 3}, "sunlight_absorbed_by_an_opaque_piece_percent": 34, "daylight_through_a_10_nm_film_percent": 23, "width_of_hyperbolic_range_eV": 0.0, "absorption_of_a_small_sphere_in_water_um2_per_um3": {"400 to 700 nm": 14, "700 to 1350 nm": 3.7}, "mean_interband_ε2_from_800_to_2500_nm": 61}, "structure": {"origin_choice": 2, "cell": {"a": 3.414, "b": 4.968, "c": 9.727}, "sites": [["Zr", "2a", 0.25, 0.25, 0.0332], ["Zr", "2b", 0.25, 0.75, 0.2576], ["Nb", "2a", 0.25, 0.25, 0.4944], ["Nb", "2b", 0.25, 0.75, 0.716]], "relaxed_in": "r²SCAN", "starting_structure": "a calculated one from the Open Quantum Materials Database"}, "ground_state": {"method": "r²SCAN", "program": "dft", "energy_above_hull_meV_per_atom": 65, "magnetic_order": "none"}, "notes_on_the_results": {"notes": ["The free electrons' plasma energy is 4.57 eV (5.4 along a, 4.5 along b and 3.7 along c). The plasmon is given for light polarised along a, where the crystal conducts best. With the transitions between bands, the lowest plasmon lies at 12.45 eV, where that polarisation's ε₁ rises through zero and ε₂, with the free electrons' part, is 2.0.", "For light polarised along a, the ε₂ of the transitions between bands is already over 1 at 0.3 eV, the lowest energy that is looked at, so no onset is given. A clear window, in which it stays under 1 just above the plasmon, is looked for only where the plasmon lies under 5 eV.", "At 633 nm, depending on the polarisation, it reflects 60% along a, 63% along b and 60% along c, a contrast of 3 points.", "The absorption of a small sphere of it in water has no strong, clear peak between 0.5 and 5 eV, but rises to 44 μm² per μm³ by 5 eV. The sphere's plasmon needs ε₁ near −3.5 and a small ε₂.", "From 2.18 eV to 2.62 eV, ε₁ is negative for one polarisation and positive for another. But to count as hyperbolic it has to be larger in size than ε₂ in both, and no such range is 0.05 eV wide. Within that stretch it comes nearest at 2.28 eV, where ε is −4.7 + 19i along a, −3.4 + 17i along b and 1.6 + 21i along c.", "The remaining notes are on the crystal's structure and ground state.", "Another structure of this formula, one from Alexandria in space group P4/nmm, lies 10 meV per atom below the crystal."]}, "run_times": {"this_property": ["r²SCAN single point with independent-particle optics (8 atoms, 378 k-points, 189-point k-mesh for the optics, 140 bands, k·p interpolation between the k-points): 72 s on 4 vCPUs (AMD EPYC)."]}}